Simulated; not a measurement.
{"formula": "Nb3Te4", "space_group": "P6_3/m", "property": "dilute substitutional solute", "of": {"solute": "Si"}, "method": {"name": "r²SCAN+rVV10 supercell, relaxed in a fixed cell and corrected for its strain", "program": "dft", "known_error": "In pure non-magnetic metals, plain r²SCAN missed 22 measured heats of solution by 0.13 eV on average and up to 0.5, 32 changes of volume by 0.6 Å³ and up to 3.8, with transition metals' the worst, and 18 bindings with a vacancy by 0.07 eV and up to 0.2, and all three heats at saturation were 0.3 to 0.7 eV too high; no compound was checked."}, "notes": ["One atom of Si took the place of one of Te or Nb in a supercell of 56 atoms that repeats every 10.7 Å, and the atoms were relaxed in the fixed cell. Each of three unlike sites was calculated.", "An element's sites are numbered in the order in which the structure lists them.", "The values leave out spin–orbit coupling."], "caution": "The crystal's structure or ground state is in some doubt; see the notes after the results.", "structure": {"cell": {"a": 10.734, "c": 3.649}, "sites": [["Nb", "6h", 0.4889, 0.1018, 0.25], ["Te", "2c", "1/3", "2/3", 0.25], ["Te", "6h", 0.337, 0.2723, 0.25]], "relaxed_in": "r²SCAN+rVV10", "starting_structure": "a measured one from the Crystallography Open Database"}, "values": {"replaces": "Te", "site": ["Te", "2c", "1/3", "2/3", 0.25], "heat_of_solution_from_its_element_eV": 0.08, "chemical_potential_of_the_replaced_atom_for_that_heat_from_its_element_eV": -0.85, "heat_of_solution_at_saturation_eV": 2.24, "change_of_volume_Å3_per_solute_atom": -11.9}, "ground_state": {"method": "r²SCAN+rVV10", "program": "dft", "energy_above_hull_meV_per_atom": 0, "magnetic_order": "none"}, "notes_on_the_results": {"notes": ["Its heat of solution on Te1 is 0.08 eV, counted from Si (space group Fd-3m). That is for the growth of the host that favours the solute most, with a chemical potential, counted from the element at 0 K, of −0.85 eV for Te, in equilibrium with solid Nb₉Te₈ (structure by analogy). The heat would be 1.17 eV on Te2 and 2.07 eV on Nb, in the growth that favours each. So those differences needn't be site preferences. The Si prefers the site of Te1 to that of Nb by 2.46 eV where the host is grown poorest in Te, and the site of Te1 to that of Nb by 1.63 eV where it is poorest in Nb. At saturation the heat on Te1 is 2.24 eV, with chemical potentials, counted from the elements at 0 K, of −1.81 eV for Si and −0.50 eV for Te, in equilibrium with solid NbTe₂ from the Materials Project and solid Nb₄SiTe₄ from the Materials Project. The higher the heat at saturation, the less dissolves.", "With the Si on Te1, relaxing moves the nearest atoms: 6 Nb by 0.19 Å inwards. The Si stays on the site, and as nearest neighbours has 6 Nb at 2.71 Å. By the cell's stress and the host's bulk modulus, each atom of Si would shrink the crystal by 11.9 Å³, or 46% of a mean atom's volume. For the fixed cell's strain, 0.02 eV has been taken off its energy there. This state has no moments, and no run started with one on the solute.", "On Te2 the Si would change the volume by −6.6 Å³, and has 4 Nb at 2.54 to 2.70 Å. On Nb it would change the volume by −0.2 Å³, and has 6 Te at 2.62 to 3.34 Å and 2 Nb at 2.63 Å.", "No site between the atoms was calculated. Each cell was relaxed again after the Si had been pushed 0.3 Å off its place, so that no symmetry could hold it. That gained no more than 0.02 eV. A lower form may still have been missed. Zero-point motion and the entropy of vibrations are left out.", "The remaining notes are on the crystal's structure and ground state.", "Learned potentials relaxed some other structures of this formula and put them higher, and DFT didn't calculate them, so one may still be lower."]}, "run_times": {"this_property": ["Choice of a supercell: 2 s on 16 vCPUs (AMD EPYC).", "r²SCAN+rVV10 single point (14 atoms, 576 k-points): 27 s on 16 vCPUs (AMD EPYC).", "r²SCAN+rVV10 single point, 8 runs: from 14 s (14 atoms, 576 k-points) to 3.9 min (56 atoms, 144 k-points) on 16 vCPUs (AMD EPYC), summing to 15 min.", "r²SCAN+rVV10 relaxation in a fixed cell, 9 runs (56 atoms, 18 k-points): from 41 s (4 steps) to 2.2 min (11 steps) on 16 vCPUs (AMD EPYC), summing to 14 min.", "Together these used 7.8 vCPU-hours.", "Its runs, timed or not, include those on the perfect crystal, but not any shared ones behind its elements' energies and its competing phases."]}}